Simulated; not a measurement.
{"formula": "LiB5O7(OH)2", "space_group": "P2_1/c", "property": "spin–orbit splittings at the band edges", "method": {"name": "r²SCAN with spin–orbit coupling", "program": "dft", "known_error": "In our tests on 11 semiconductors with no atom heavier than tellurium, r²SCAN's split-off energies were typically 5% under the measured ones (in Carrier and Wei, arXiv:cond-mat/0403409), while its gaps are usually too narrow, and its spin splittings have had only one test against measurement (Sakano et al., arXiv:1205.3005)."}, "notes": ["The bands, and so the gap, were made self-consistent with spin–orbit coupling, with no atom moved.", "The crystal has an inversion, which with time reversal keeps every level twofold, so no band's spins are split.", "Coordinates of k are in the reciprocal axes of the conventional cell.", "The remaining notes are on the crystal's structure and ground state.", "The gap in r²SCAN is typically 20 to 30% too narrow, by our tests."], "values": {"r²SCAN_gap_without_the_coupling_eV": 6.78, "r²SCAN_gap_with_the_coupling_eV": 6.78, "valence_top_at": "near k = (0.21, 0, −0.25)", "conduction_bottom_at": "Γ", "valence_spin_splitting_meV": 0, "valence_spin_splitting_coefficient_α_eV_Å": 0, "conduction_spin_splitting_meV": 0, "conduction_spin_splitting_coefficient_α_eV_Å": 0}, "structure": {"cell": {"a": 5.507, "b": 9.065, "c": 13.578, "beta": 91.92}, "sites": [["Li", "4e", 0.0255, 0.0913, 0.1977], ["H", "4e", 0.1598, 0.7403, 0.9225], ["H", "4e", 0.3802, -0.003, 0.0819], ["B", "4e", 0.0153, 0.1674, 0.3991], ["B", "4e", 0.2204, 0.1394, 0.9905], ["B", "4e", 0.265, 0.0379, 0.657], ["B", "4e", 0.3157, 0.1761, 0.8144], ["B", "4e", 0.4015, 0.7011, 0.8192], ["O", "4e", 0.0397, 0.2443, 0.9822], ["O", "4e", 0.149, 0.1948, 0.3192], ["O", "4e", 0.1479, 0.5565, 0.0935], ["O", "4e", 0.1948, 0.0616, 0.7511], ["O", "4e", 0.2003, 0.7328, 0.3553], ["O", "4e", 0.2419, 0.0665, 0.0791], ["O", "4e", 0.3622, 0.1109, 0.9133], ["O", "4e", 0.459, 0.112, 0.6194], ["O", "4e", 0.4565, 0.7237, 0.7242]], "relaxed_in": "r²SCAN", "starting_structure": "a measured one from the Crystallography Open Database"}, "ground_state": {"method": "r²SCAN", "program": "dft", "energy_above_hull_meV_per_atom": 0, "magnetic_order": "none"}, "notes_on_the_results": {"notes": ["Without the coupling, neither edge is a threefold level that lies clear of the other bands, so no split-off energy is given."]}, "run_times": {"this_property": ["r²SCAN+SOC single point with band energies (68 atoms, 16 k-points, with a search for the band edges over many further k-points): 40 s on 16 vCPUs (AMD EPYC)."]}}